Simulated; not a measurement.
{"defect": "a vacancy of O", "passivant": "2 F", "place": "2.0 Å into the amorphous SiO₂ from interface 1, monoclinic HfO₂(001) under amorphous SiO₂", "stack": "monoclinic HfO₂(001) on amorphous SiO₂", "series": ["the passivants of one O vacancy (at O211, a vacancy of O) in a stack of monoclinic HfO₂(001) on amorphous SiO₂, by the passivant", "2 F at the O vacancy of amorphous SiO₂ in a stack of monoclinic HfO₂(001) on amorphous SiO₂, by its depth at interface 1, monoclinic HfO₂(001) under amorphous SiO₂"], "model": "The clean cell has 267 atoms and is 11.5 × 11.6 Å in the plane. It repeats 13 Å of monoclinic HfO₂ and 14 Å of amorphous SiO₂, with no vacuum. The periodic stack has 13 Å of monoclinic HfO₂(001), at its own lattice, and 14 Å of amorphous SiO₂, with two abrupt interfaces and no hydrogen. The glass was melted and quenched between the crystal's faces, with springs to keep the crystal whole, on the learned potential NEP89, and then annealed on the learned potential PET-MAD, while a restraint kept the layers from polarising along the normal. This one was chosen from 8 that r²SCAN relaxed, by their energies, gaps, built-in fields and odd coordinations. r²SCAN aged it by keeping whichever of 377 local disturbances lowered it, and relaxed its atoms and its period. It is one model of many possible local structures.", "method": "Plane-wave PAW DFT in our DFT code, with waves that fade out about a cutoff of 510 eV and end at 561, the one k-point (¼, ¼, ¼) and 0.01 eV of Gaussian smearing. The meta-GGA r²SCAN and the screened hybrid HSE06 each relaxed all the atoms, at a fixed lattice. The learned potential PET-MAD, which knows no charge, relaxed 44 starts of the bare defect and 54 with the passivant, and proposed their forms. Rough neutral single points, and then the relaxed states' orbitals, suggested which charges could be stable with the Fermi level between about -0.5 and 6.9 eV on HSE06's scale below. No charge past ±4 was tried, nor past ±2 in a cell that differs from the clean one only by an O atom or an added H. r²SCAN relaxed the likeliest forms, and any that were built by rule, with the charge +2, +1 or 0 when bare and +4, +3, +2, +1 or 0 with the passivant. In each charge that the bare defect or the passivated one held, it also relaxed any new form among the lowest two that another learned potential found from those forms and 32 or more distortions. For the bare and the passivated defect that search had two rounds, whose starts and forms are counted together, repeats included. The second had more and other distortions, and handed up to twice as many forms to r²SCAN. HSE06 relaxed the lowest of them, and further starts. Each charge's lowest state was then solved again with a free spin and a search for lower electronic states. A charge counts only if it stays at the defect, and its periodic images are removed by this study's own solution of Komsa and Pasquarello's model for layered dielectrics. The single points are only of the charges that HSE06 holds. So small a cell can't show a shallow level. A layer's band edges are calculated apart, in the same functional on a k-mesh, and lined up by the potential at its inner atoms. They are the bulk material's, and lack a thin layer's confinement, though a monolayer's are those of the lone sheet. A crystal's have r²SCAN's shift from spin–orbit coupling, which nothing else has, and a glass's lie in the tails of its bands. No energy has vibrations or temperature.", "known_errors": "Against 10 measured activation energies of H₂'s reaction with dangling bonds and of the H's loss, with zero-point terms, HSE06 was 0.35 eV off on average (16% of their size). That missed our marks, but beat predicting no change between like cases. The others' mean misses were: HISS 0.36 eV (17%), r²SCAN 0.39 eV (18%). At the Si and Ge of a channel, its barriers counted from H₂ in the gas were on average 0.33 eV too low (21%), and its energies to free an H atom 0.48 eV too high (18%). Some of the measured barriers count from H₂ dissolved in the oxide, which could move that first error by 0.1 eV (6%) either way. Those are all in Si, SiGe, SiC or SiO₂, and no other material's, passivant's or step's energy was checked. r²SCAN's anharmonic X–H stretches were on average 2.6% from 12 measured ones, some of them on free surfaces. That failed our check, as it did no better between like cases than predicting no change. Against 10 measured levels of dangling bonds at Si and SiC under SiO₂, HSE06 was 0.58 eV off on average (28% of the gap). That failed our check, as it did no better between like cases than predicting no change. On Si its +1/0 levels were on average 0.31 eV too low (28%), and its 0/−1 levels 0.13 eV too high (12%). On SiC those of a C adatom over a second-layer C, which may not be the measured centre, were 2.01 eV too high (62%). Against 46 measured levels of main-group defects in bulk crystals, placed in the middle of such stacks' channels, HSE06 gave a value for 43, and was 0.13 eV off on average (7% of the gap). That missed our marks, but beat predicting no change between like cases. Against 24 measured levels of transition metals placed likewise, HSE06 was 0.18 eV off on average (13% of the gap). That passed our check. Against 9 measured levels in insulators, which are less surely assigned, HSE06 gave a value for 7, and was 0.54 eV off on average (8% of the insulator's calculated gap), mostly too low. That missed our marks, but beat predicting no change between like cases. Against 36 measured valence offsets at insulators, HSE06 was 0.73 eV off on average (36% of their size), mostly too low. That missed our marks, but beat predicting no change between like cases. HSE06's isotropic hyperfine couplings were a median of 22% from 9 measured ones. That missed our marks, but beat predicting no change between like cases. This stack's HSE06 barrier for holes from monoclinic HfO₂ into amorphous SiO₂, as a mean over its interfaces, is 0.44 eV (43%) under the median of 2 laboratories' measurements. A 4×4 k-mesh moved r²SCAN's formation energies of seven defects by up to 0.03 eV (about 1%) in a stack on Si that is 12 Å wide, and a Si vacancy's by 0.18 eV (about 5%) in one of 11 Å. The search for forms had one round unless the method says two, and it can miss a lower one, above all in a glass. After one round, a harder search put some charge over 0.1 eV lower in r²SCAN in 18 of 70 random defects, by 0.55 eV on average (19% of those formation energies) and up to 1.3. After two, a third round did so in 8 of 50 others, by 0.47 eV on average (23% of those formation energies) and up to 1.0. A state with fewer than two unpaired electrons had our DFT code's light search for lower electronic states, and its standard one lowered none of 180 such states. In 139 defects, VASP's r²SCAN levels on the same structures differed by 0.02 eV on average (0.8% of the first layer's HSE06 gap). In 73 cases drawn at random, a wider search from another seed found a passivated form over 0.1 eV lower in r²SCAN for 21, by up to 3.44 eV (74% of its binding energy). In 69 cases, VASP's r²SCAN binding energy on the same structures differed by 0.03 eV on average (0.5%).", "notes": ["The lone interstitial: In HSE06's charge −1 it brings the new bond Si167–F268. Charge +1 is lower in part of the gap, with holes in a new bond between two of the stack's anions beside the F.", "Bare: In r²SCAN charge 0 lies 0.57 eV lower, by its relaxation alone, once the defect has moved to a site nearby, which isn't counted here.", "Bare: The defect may have further levels in its own layer's wider gap, since a charge whose orbital lies in the bands of monoclinic HfO₂ can't be kept on it here.", "With the passivant: Other charges were tried only in r²SCAN, which gave none that HSE06 took up. This cell can't show a shallow level.", "With the passivant: The defect may have further levels in its own layer's wider gap, since a charge whose orbital lies in the bands of monoclinic HfO₂ can't be kept on it here."], "conventions": "Edges, levels and orbitals count from each functional's own valence edge of monoclinic HfO₂, where that layer comes nearest to the bare defect, though a lone interstitial inside that layer counts from the edge at its own place. A built-in field makes that edge vary with depth, which moves any energy that changes the charge. A binding energy is what it takes to remove the passivant, and a reaction energy is negative where passivation gives energy off. An energy at an edge or at mid-gap has the Fermi level there in monoclinic HfO₂, and each defect in its lowest held charge. Atoms keep their numbers in the clean stack, added ones follow those, and z runs across the layers. Each near atom is at its periodic image nearest the defect, so a bond may cross the cell's edge. An IAO charge is an atom's charge in our DFT code's intrinsic atomic orbitals.", "band_edges_eV": {"HSE06": {"monoclinic HfO₂": {"valence": 0.0, "conduction": 5.68}, "amorphous SiO₂": {"valence": -0.55, "conduction": 6.93}}, "HISS": {"monoclinic HfO₂": {"valence": 0.0, "conduction": 6.51}, "amorphous SiO₂": {"valence": -0.62, "conduction": 7.92}}, "TASK": {"monoclinic HfO₂": {"valence": 0.0, "conduction": 5.51}, "amorphous SiO₂": {"valence": -0.48, "conduction": 8.02}}, "r²SCAN": {"monoclinic HfO₂": {"valence": 0.0, "conduction": 4.58}, "amorphous SiO₂": {"valence": -0.45, "conduction": 5.92}}, "G₀W₀ from HSE06, in the bulk crystal, on HSE06's scale, with no like correction to the defect's levels": {"known_error": "G₀W₀'s edges aren't shown to be better than the hybrids'. It has no vertex terms or vibrations, its gap of Si is 1.41 eV, or 26% over the 1.12 measured at room temperature, and a start from r²SCAN made seven crystals' gaps 6 to 15% narrower.", "monoclinic HfO₂": {"valence": -0.84, "conduction": 5.76}}}, "binding_energy_eV": {"against 2 free F atoms": {"with both in charge 0": {"HSE06": 11.78, "HISS": 12.28, "r²SCAN": 12.23}, "at the valence edge": {"HSE06": 3.49, "HISS": 2.47, "r²SCAN": 5.52}, "at mid-gap": {"HSE06": 9.18, "HISS": 8.99, "r²SCAN": 10.1}, "at the conduction edge": {"HSE06": 11.78, "HISS": 12.28, "r²SCAN": 12.23}}, "against 2 separate atoms of interstitial F, as found at one place 4.7 Å into the amorphous SiO₂": {"at the valence edge, with that as the fluoride ion": {"HSE06": 4.86, "r²SCAN": 4.71}, "at mid-gap, with that as the fluoride ion": {"HSE06": 4.86, "r²SCAN": 4.71}, "at the conduction edge, with that as the fluoride ion": {"HSE06": 1.79, "r²SCAN": 2.26}, "at the valence edge, with that in its lowest charge, which in HSE06 is +1": {"HSE06": 1.19, "r²SCAN": 3.28}}}, "reaction_energy_at_mid-gap_eV": {"exchanging atoms with F₂ molecules": {"HSE06": -7.62, "HISS": -7.69, "r²SCAN": -8.39}, "from 2 HF, giving off H₂": {"HSE06": -1.81, "HISS": -1.61, "r²SCAN": -2.76}}, "effect on the gap of monoclinic HfO₂": {"bare, it has a deep level in the gap; with the passivant, it is neutral across the gap": ["HSE06", "HISS", "r²SCAN"]}, "lowest_held_charges_as_the_Fermi_level_rises_through_that_gap": {"bare": {"HSE06": ["+2", "0"], "HISS": ["+2", "0"], "TASK": ["+2", "0"], "r²SCAN": ["+2", "0"]}, "passivated": {"HSE06": ["0"], "HISS": ["0"], "r²SCAN": ["0"]}}, "charge_transition_levels_eV": {"bare": {"+2/+1, which are never the lowest together in HSE06": {"HSE06": 4.26, "HISS": 4.94, "TASK": 3.45, "r²SCAN": 3.43}, "+2/0": {"HSE06": 4.15, "HISS": 4.91, "TASK": 3.32, "r²SCAN": 3.36}, "+1/0, which are never the lowest together in HSE06": {"HSE06": 4.03, "HISS": 4.87, "TASK": 3.19, "r²SCAN": 3.29}}, "passivated": "No deep level was found."}, "agreement_of_the_functionals": {"spread_of_the_binding_energy_at_mid-gap": "1.11 eV, or 12% of HSE06's binding energy", "all_give_the_reaction_with_the_elements_one_sign": true, "all_give_one_effect_on_the_gap": true}, "bare_at_mid-gap_in_HSE06": [{"charge": "+2", "net_spin_moment_mu_B": 0, "atoms": [{"atom": "Si163", "bonds_angstrom": {"O197": 1.584, "O202": 1.585, "O240": 1.586, "O196": 1.798}, "bond_angles_degrees": [100.0, 105.4, 110.6, 113.0, 113.4, 113.7], "iao_charge": 1.84, "iao_charge_in_the_clean_stack": 1.83}, {"atom": "Si161", "bonds_angstrom": {"O267": 1.66, "O249": 1.692, "O149": 1.709, "O191": 1.713, "O146": 1.803}, "iao_charge": 1.72, "iao_charge_in_the_clean_stack": 1.78}], "distances_across_the_defect_angstrom": {"Si163–Si161": 4.66}, "new_bonds_angstrom": {"Hf49–O146": 2.54, "O133–Si171": 1.98, "Si161–O191": 1.71, "Si161–O249": 1.69, "Si163–O196": 1.8}, "largest_move_of_a_host_atom_angstrom": {"within 5 Å": 1.62, "beyond": 1.01}, "included_correction_for_periodic_images_eV": 0.4}], "passivated_in_HSE06": [{"charge": "0", "net_spin_moment_mu_B": 0, "atoms": [{"atom": "F268", "bonds_angstrom": {"Si152": 1.735, "Hf46": 2.277}, "bond_angles_degrees": [100.7], "iao_charge": -0.51}, {"atom": "F269", "bonds_angstrom": {"Si163": 1.565}, "iao_charge": -0.53}, {"atom": "Si163", "bonds_angstrom": {"F269": 1.565, "O197": 1.593, "O240": 1.601, "O202": 1.621}, "bond_angles_degrees": [103.5, 108.3, 109.6, 111.1, 112.0, 112.2], "iao_charge": 1.9, "iao_charge_in_the_clean_stack": 1.83}, {"atom": "Si161", "bonds_angstrom": {"O267": 1.654, "O149": 1.704, "O191": 1.706, "O249": 1.708, "O146": 1.786}, "iao_charge": 1.72, "iao_charge_in_the_clean_stack": 1.78}], "distances_across_the_defect_angstrom": {"Si163–Si161": 3.95}, "new_bonds_angstrom": {"Hf46–F268": 2.28, "Hf49–O146": 2.5, "Si152–F268": 1.74, "Si161–O191": 1.71, "Si161–O249": 1.71, "Si163–F269": 1.56}, "largest_move_of_a_host_atom_angstrom": {"within 5 Å": 1.22, "beyond": 0.33}, "included_correction_for_periodic_images_eV": 0.0, "near_atoms_angstrom": {"F269": [0.25, -0.22, 0.96], "F268": [-0.81, 0.4, -1.13], "Si163": [0.25, -1.73, 1.38], "O249": [1.39, -1.14, -1.99], "O267": [2.73, 0.14, 0.25], "O197": [-1.1, -2.39, 0.86], "Si152": [-1.68, 1.89, -1.3], "O237": [-1.86, 2.16, 0.34], "O202": [1.52, -2.53, 0.77], "Hf46": [0.51, 0.47, -2.98], "Si161": [2.75, -0.32, -1.34], "O149": [2.18, 1.16, -1.95], "O227": [-0.38, 2.25, -2.36], "O240": [0.31, -1.67, 2.98], "O233": [-2.93, 1.03, -2.08], "O122": [-1.22, -0.32, -3.68], "O232": [-3.85, 0.64, 0.44], "O146": [3.47, -1.91, -0.98], "Si170": [-0.1, -0.8, 4.28], "O213": [0.7, 0.6, 4.31], "O145": [-2.4, 3.33, -1.88], "Hf42": [-3.18, -0.73, -3.26], "O191": [4.06, -0.11, -2.41]}}], "higher_forms_with_the_passivant": {"charge 0": {"r²SCAN": [{"eV_higher": 0.7, "net_spin_moment_mu_B": 0, "new_bonds_angstrom": {"Hf46–F268": 2.3, "Si152–F268": 1.72, "Si161–O191": 1.66, "Si163–F269": 1.58}}, {"eV_higher": 1.46, "net_spin_moment_mu_B": 0, "new_bonds_angstrom": {"Si161–F269": 1.58, "Si163–F268": 1.58}}, {"eV_higher": 1.58, "net_spin_moment_mu_B": 0, "new_bonds_angstrom": {"Si161–F268": 1.59, "Si163–F269": 1.59}}, {"eV_higher": 1.71, "net_spin_moment_mu_B": 0, "new_bonds_angstrom": {"Si161–O249": 1.97, "Si161–F268": 1.62, "Si163–F269": 1.6}}, {"eV_higher": 2.09, "net_spin_moment_mu_B": 0, "new_bonds_angstrom": {"Hf45–O146": 2.41, "Hf46–O94": 2.5, "Hf49–O146": 2.75, "O133–Si171": 1.91, "O146–Si157": 1.97, "Si161–O249": 1.65, "Si161–F268": 1.6, "Si163–F269": 1.59}, "broken_bonds_angstrom": {"O146–Si161": 3.14}}]}}, "charges_tried_and_not_held_with_the_passivant": {"r²SCAN": {"+4": "a hole lay in the stack's own filled states, wholly or in part", "+3": "a hole lay in the stack's own filled states, wholly or in part", "+2": "the charge or a change of bonds went elsewhere in the stack", "+1": "a hole lay in the stack's own filled states, wholly or in part"}}, "run_times": ["r²SCAN relaxation in our DFT code, 55 runs (266 to 268 atoms): 128 to 2,858 s each on 16 vCPUs (AMD EPYC, AMD EPYC 9755, AMD EPYC 9R45, Intel Xeon, Intel Xeon 6975P-C).", "search of the defect's forms with the learned potential PET-MAD, 6 runs (266 to 268 atoms): 220 to 581 s each on 16 vCPUs (AMD EPYC, Intel Xeon).", "r²SCAN single point with a search for lower states in our DFT code, 7 runs (266 to 268 atoms): 174 to 846 s each on 32 vCPUs (AMD EPYC, Intel Xeon).", "r²SCAN rough single points on the proposed forms in our DFT code, 12 runs (266 to 268 atoms): 45 to 587 s each on 16 vCPUs (AMD EPYC, Intel Xeon, Intel Xeon 6975P-C, Intel Xeon Platinum 8488C).", "relaxations with a learned potential, and not DFT, 14 runs (266 to 268 atoms): 4 to 19 s each on one shared H100.", "HSE06 relaxation in our DFT code, 5 runs (266 to 268 atoms): 392 to 949 s each on 32 vCPUs (AMD EPYC).", "HSE06 single point with a search for lower states in our DFT code (267 atoms): 61 s on one H200.", "HSE06 single point with a search for lower states in our DFT code, 3 runs (266 atoms): 2,086 to 2,977 s each on 32 vCPUs (Intel Xeon).", "HISS single point with a search for lower states in our DFT code, 4 runs (266 to 268 atoms): 71 to 85 s each on one H100.", "HISS single point with a search for lower states in our DFT code (267 atoms): 89 s on one H200.", "TASK single point with a search for lower states in our DFT code (266 atoms): 483 s on 32 vCPUs (AMD EPYC 9755).", "TASK single point with a search for lower states in our DFT code (267 atoms): 20 s on one H200.", "TASK single point with a search for lower states in our DFT code, 2 runs (266 atoms): 19 to 20 s each on one H100.", "r²SCAN relaxation in our DFT code, 22 runs (267 to 268 atoms): 14 to 83 s each on one H100.", "r²SCAN single point with a search for lower states in our DFT code, 2 runs (268 atoms): 19 to 24 s each on one H100.", "HSE06 relaxation in our DFT code, 3 runs (268 atoms): 24 to 131 s each on one H100.", "HSE06 single point with a search for lower states in our DFT code, 4 runs (268 atoms): 65 to 84 s each on one H100."]}